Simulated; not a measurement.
{"formula": "Gd5Pt3", "space_group": "P6_3/mcm", "property": "shifts of the vibrations at Γ with pressure", "method": {"name": "harmonic modes at Γ, from force constants by displacements in r²SCAN, in cells with 2% less and more volume, with the shape and atoms relaxed, in the same magnetic order", "program": "The DFT code, with our own scripts for the modes and their slopes", "known_error": "In our only test on a metal, Sb, the slope was nearly twice the measured one, while in 14 insulators without moments, half of 62 measured slopes, all under 10 cm⁻¹ per GPa, were met within 0.4."}, "notes": ["A Grüneisen parameter is −d ln ν/d ln V, and a slope is that times the frequency over the bulk modulus, both at zero pressure and 0 K.", "A line whose frequency is imaginary or zero is given no shift.", "Under 50 cm⁻¹ neither a Grüneisen parameter nor a slope counts as a value, since a small error in the forces can change them much.", "In our tests, two codes' Grüneisen parameters differed by up to 0.15 for lines above 170 cm⁻¹, and mostly by up to 0.4 for those from 90 to 150, and none under 90 was compared. For a line near 90 cm⁻¹ that pressure softens fast, they were −5.9 and −4.4.", "A negative frequency is an imaginary one.", "The k-points can move a metal's low modes far: in our tests a denser mesh raised one by half in one metal, and made a large imaginary one real in another.", "The values leave out spin–orbit coupling.", "The remaining notes are on the crystal's structure and ground state.", "r²SCAN can choose the wrong magnetic order in a metal."], "caution": "Some of these results are doubtful; see the notes after them.", "structure": {"cell": {"a": 8.469, "c": 6.4}, "sites": [["Gd", "4d", "1/3", "2/3", 0], ["Gd", "6g", 0.2555, 0, 0.25], ["Pt", "6g", 0.609, 0, 0.25]], "relaxed_in": "r²SCAN", "starting_structure": "a calculated one from the Open Quantum Materials Database"}, "values": {"highest_mode_slope_cm-1_per_GPa": null, "highest_mode_gruneisen_parameter": null, "least_gruneisen_parameter_of_modes_from_50_cm-1": null, "modes": [{"frequency_cm-1": -42, "symmetry": "E1g", "allowed_in": "Raman", "gruneisen_parameter": null, "slope_cm-1_per_GPa": null, "kinetic_energy_and_motion": "Pt 78%, Gd 22%"}, {"frequency_cm-1": -11, "symmetry": "A2u", "allowed_in": "infrared", "gruneisen_parameter": null, "slope_cm-1_per_GPa": null, "kinetic_energy_and_motion": "Gd 56%, Pt 44%"}, {"frequency_cm-1": 32, "symmetry": "E1g", "allowed_in": "Raman", "gruneisen_parameter": null, "slope_cm-1_per_GPa": null, "kinetic_energy_and_motion": "Gd 81%, Pt 19%"}, {"frequency_cm-1": 32, "symmetry": "B2g", "allowed_in": "neither Raman nor infrared", "gruneisen_parameter": null, "slope_cm-1_per_GPa": null, "kinetic_energy_and_motion": "Pt 100%"}, {"frequency_cm-1": 41, "symmetry": "E2u", "allowed_in": "neither Raman nor infrared", "gruneisen_parameter": null, "slope_cm-1_per_GPa": null, "kinetic_energy_and_motion": "Pt 66%, Gd 34%"}, {"frequency_cm-1": 50, "symmetry": "E2g", "allowed_in": "Raman", "gruneisen_parameter": null, "slope_cm-1_per_GPa": null, "kinetic_energy_and_motion": "Gd 98%"}, {"frequency_cm-1": 60, "symmetry": "E2u", "allowed_in": "neither Raman nor infrared", "gruneisen_parameter": null, "slope_cm-1_per_GPa": null, "kinetic_energy_and_motion": "Gd 71%, Pt 29%"}, {"frequency_cm-1": 60, "symmetry": "A2g", "allowed_in": "neither Raman nor infrared", "gruneisen_parameter": null, "slope_cm-1_per_GPa": null, "kinetic_energy_and_motion": "Pt 63%, Gd 37%"}, {"frequency_cm-1": 63, "symmetry": "B1u", "allowed_in": "neither Raman nor infrared", "gruneisen_parameter": null, "slope_cm-1_per_GPa": null, "kinetic_energy_and_motion": "Pt 61%, Gd 39%"}, {"frequency_cm-1": 67, "symmetry": "E2g", "allowed_in": "Raman", "gruneisen_parameter": null, "slope_cm-1_per_GPa": null, "kinetic_energy_and_motion": "Pt 67%, Gd 33%"}, {"frequency_cm-1": 72, "symmetry": "B1g", "allowed_in": "neither Raman nor infrared", "gruneisen_parameter": null, "slope_cm-1_per_GPa": null, "kinetic_energy_and_motion": "Gd 100%"}, {"frequency_cm-1": 79, "symmetry": "E1g", "allowed_in": "Raman", "gruneisen_parameter": null, "slope_cm-1_per_GPa": null, "kinetic_energy_and_motion": "Gd 98%"}, {"frequency_cm-1": 81, "symmetry": "E2g", "allowed_in": "Raman", "gruneisen_parameter": null, "slope_cm-1_per_GPa": null, "kinetic_energy_and_motion": "Pt 94%"}, {"frequency_cm-1": 82, "symmetry": "E1u", "allowed_in": "infrared", "gruneisen_parameter": null, "slope_cm-1_per_GPa": null, "kinetic_energy_and_motion": "Pt 72%, Gd 28%"}, {"frequency_cm-1": 84, "symmetry": "A1g", "allowed_in": "Raman", "gruneisen_parameter": null, "slope_cm-1_per_GPa": null, "kinetic_energy_and_motion": "Pt 90%"}, {"frequency_cm-1": 84, "symmetry": "A2u", "allowed_in": "infrared", "gruneisen_parameter": null, "slope_cm-1_per_GPa": null, "kinetic_energy_and_motion": "Gd 87%"}, {"frequency_cm-1": 87, "symmetry": "E1u", "allowed_in": "infrared", "gruneisen_parameter": null, "slope_cm-1_per_GPa": null, "kinetic_energy_and_motion": "Pt 64%, Gd 36%"}, {"frequency_cm-1": 89, "symmetry": "B2u", "allowed_in": "neither Raman nor infrared", "gruneisen_parameter": null, "slope_cm-1_per_GPa": null, "kinetic_energy_and_motion": "Pt 81%, Gd 19%"}, {"frequency_cm-1": 89, "symmetry": "B2g", "allowed_in": "neither Raman nor infrared", "gruneisen_parameter": null, "slope_cm-1_per_GPa": null, "kinetic_energy_and_motion": "Gd 100%"}, {"frequency_cm-1": 91, "symmetry": "A2g", "allowed_in": "neither Raman nor infrared", "gruneisen_parameter": null, "slope_cm-1_per_GPa": null, "kinetic_energy_and_motion": "Gd 64%, Pt 36%"}, {"frequency_cm-1": 91, "symmetry": "E2u", "allowed_in": "neither Raman nor infrared", "gruneisen_parameter": null, "slope_cm-1_per_GPa": null, "kinetic_energy_and_motion": "Gd 95%"}, {"frequency_cm-1": 92, "symmetry": "B1u", "allowed_in": "neither Raman nor infrared", "gruneisen_parameter": null, "slope_cm-1_per_GPa": null, "kinetic_energy_and_motion": "Gd 61%, Pt 39%"}, {"frequency_cm-1": 100, "symmetry": "E1u", "allowed_in": "infrared", "gruneisen_parameter": null, "slope_cm-1_per_GPa": null, "kinetic_energy_and_motion": "Gd 85%, Pt 15%"}, {"frequency_cm-1": 102, "symmetry": "E2g", "allowed_in": "Raman", "gruneisen_parameter": null, "slope_cm-1_per_GPa": null, "kinetic_energy_and_motion": "Gd 63%, Pt 37%"}, {"frequency_cm-1": 104, "symmetry": "A1g", "allowed_in": "Raman", "gruneisen_parameter": null, "slope_cm-1_per_GPa": null, "kinetic_energy_and_motion": "Gd 90%"}, {"frequency_cm-1": 107, "symmetry": "B2u", "allowed_in": "neither Raman nor infrared", "gruneisen_parameter": null, "slope_cm-1_per_GPa": null, "kinetic_energy_and_motion": "Gd 81%, Pt 19%"}, {"frequency_cm-1": 122, "symmetry": "E1u", "allowed_in": "infrared", "gruneisen_parameter": null, "slope_cm-1_per_GPa": null, "kinetic_energy_and_motion": "Gd 94%"}, {"frequency_cm-1": 136, "symmetry": "E2g", "allowed_in": "Raman", "gruneisen_parameter": null, "slope_cm-1_per_GPa": null, "kinetic_energy_and_motion": "Gd 100%"}, {"frequency_cm-1": 153, "symmetry": "B1u", "allowed_in": "neither Raman nor infrared", "gruneisen_parameter": null, "slope_cm-1_per_GPa": null, "kinetic_energy_and_motion": "Gd 100%"}, {"frequency_cm-1": 155, "symmetry": "A2g", "allowed_in": "neither Raman nor infrared", "gruneisen_parameter": null, "slope_cm-1_per_GPa": null, "kinetic_energy_and_motion": "Gd 99%"}], "bulk_modulus_GPa": 74, "percent_change_of_axes_for_1_percent_of_volume": {"a": 0.16, "c": 0.68}}, "ground_state": {"method": "r²SCAN", "program": "dft", "energy_above_hull_meV_per_atom": 38, "magnetic_order": "ferromagnetic"}, "notes_on_the_results": {"notes": ["If it's really a metal, free electrons largely hide the infrared lines.", "An imaginary frequency means that in r²SCAN the crystal would distort along that vibration. Moving the atoms along the vibration at 42i cm⁻¹ would lower the space group to C2/c or C2/m, or further, depending on how its components are combined.", "No shift counts as a value, since the structure is unstable as calculated.", "Its harmonic spectrum, by frozen waves, has a mode of 47i cm⁻¹ at M, so the crystal may distort at 0 K, and all of this is for the undistorted structure. r²SCAN can invent an imaginary mode in a magnetic metal: in our test it gave a stable ferromagnet (hcp Co) a large one, in two programs."]}, "run_times": {"this_property": ["r²SCAN relaxation in a fixed cell, 5 runs (16 atoms, 288 k-points, spin-polarised): from 94 s to 2.4 min (both of those: 2 steps) on 16 vCPUs (Intel Xeon), summing to 9.6 min.", "r²SCAN finite-difference Γ-point phonons with their ground state, 3 runs (16 atoms, 288 k-points, spin-polarised): 28 to 57 min each on 16 vCPUs (Intel Xeon), summing to 2.2 h.", "Together these used 37 vCPU-hours."]}}